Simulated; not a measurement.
{"material": "K on 4H-SiC(0001)", "family": "contacts to silicon carbide", "design": {"semiconductor": "4H-SiC", "face": "(0001)", "contact": "K"}, "name": "K on 4H-SiC(0001)", "semiconductor": "4H-SiC", "semiconductor_face": "(0001)", "contact": "K", "contact_structure": "bcc", "contact_space_group": "Im-3m", "spin": "none, so any magnetic order is left out", "terminating_element": null, "segregated_element": null, "method": "Periodic cells of alternating semiconductor and contact, each with two interfaces and its own orientation of the contact, which takes the strain. The learned potential PET-MAD chose each cell's endings and arrangement. Our DFT code then relaxed all but the semiconductor's middle in r²SCAN (PAW, 480 eV). A barrier joins r²SCAN's Fermi level to the bulk's HSE06 band edges through the electrostatic potential in that middle, with spin–orbit coupling in the valence edge. It is the named face's, and the interface energy is the mean of that face's and the opposite one's. The interface energy is against the bulk semiconductor and the strained contact, whose strain energy is the learned potential's, at the chemical potentials given, and against the pure element for any added atoms. A relaxation has settled once its forces are under 0.12 eV/Å and the next step promises under 0.03 eV, or once they are under 0.35 eV/Å and two steps have gained under 0.03 eV.", "check_against_measurements": {"summary": "This method failed its comparison with measurements on such contacts. Against 8 published barriers of cleanly laid or reacted contacts on bare 6H-SiC, it was 0.39 eV off (root mean square), and 0.18 eV too high on average. Seven more, on oxygen-covered 3C-SiC, were 0.71 eV too low. Over all 15, the difference between two contacts was 0.51 eV off, which is worse than the 0.41 eV of predicting none, and had the right sign in only 12 of 23 pairs that differ by 0.2 eV or more. Most compounds, and interface energies, are unchecked. The calculated gaps are 0.11 to 0.14 eV under the measured ones in Hara's thesis (Kyoto University). So these values are this method's, and aren't known to be a real contact's.", "properties": {}}, "notes": ["with one cell, the barrier is that of the arrangement found, and another search could give a different one", "on this polar face the barrier is rough, as the potential's slope in the semiconductor's middle is followed in a straight line to the face", "every interface is clean and at 0 K; the search lets the outer 3 to 4 Å of each crystal mix, which for a reactive metal can take up most or all of the contact, as that may be only 11 Å thick", "the search is short and can miss the lowest arrangement, and the barriers have no image lowering or band bending", "the k-mesh is shifted to leave out the zone's centre, so states at a band's very edge aren't sampled; a negative barrier means that the Fermi level lies in the band, and its size is rough", "VASP supplied the band edges' small steps from the k-mesh to the true extrema, and the spin–orbit shift", "the search could add or remove outer atoms, so the element that meets the contact needn't be the one that usually ends this face"], "caution": "Some of these results are doubtful; see the notes after them.", "electron_barrier_eV": 0.77, "hole_barrier_eV": 2.37, "hse06_band_gap_eV": 3.14, "interface_energy_J_per_m2": 2.63, "values_are": "means over the cells", "cells_without_a_result": 0, "barrier_standard_error_eV": 0.27, "barrier_standard_error_is": "from the 0.27 eV by which such a contact's cells usually scatter", "chemical_potentials_against_the_elements_eV": {"Si": -0.36, "C": -0.36, "K": 0.0}, "cells": [{"contact_face": "(211)", "contact_strains_percent": [5.8, -0.3], "area_angstrom2": 73.7, "formula": "C66K14Si67", "electron_barrier_eV": 0.77, "hole_barrier_eV": 2.37, "interface_energy_J_per_m2": 2.63, "rough_electron_barrier_at_the_opposite_face_eV": 3.19, "k_mesh": [4, 4, 1], "largest_force_eV_per_angstrom": 0.274, "relaxation_settled": false, "thickest_mixed_layer_angstrom": 0.0, "contact_atoms": 14, "contact_atoms_over_3.6_angstrom_from_the_semiconductors": 5, "structure_from_the_learned_potential": {"lattice_angstrom": [[9.227, 0.0, 0.0], [-4.614, 7.991, 0.0], [1.071, -3.243, 32.613]], "species": ["K", "K", "K", "K", "Si", "Si", "Si", "Si", "C", "C", "C", "C", "C", "C", "C", "C", "C", "Si", "Si", "Si", "Si", "Si", "Si", "Si", "Si", "Si", "C", "C", "C", "C", "C", "C", "C", "C", "C", "Si", "Si", "Si", "Si", "Si", "Si", "Si", "Si", "Si", "C", "C", "C", "C", "C", "C", "C", "C", "C", "Si", "Si", "Si", "Si", "Si", "Si", "Si", "Si", "Si", "C", "C", "C", "C", "C", "C", "C", "C", "C", "Si", "Si", "Si", "Si", "Si", "Si", "Si", "Si", "Si", "C", "C", "C", "C", "C", "C", "C", "C", "C", "Si", "Si", "Si", "Si", "Si", "Si", "Si", "Si", "Si", "C", "C", "C", "C", "C", "C", "C", "C", "C", "Si", "Si", "Si", "Si", "Si", "Si", "Si", "Si", "Si", "C", "Si", "C", "C", "C", "Si", "C", "Si", "Si", "Si", "C", "Si", "C", "C", "C", "Si", "Si", "Si", "C", "C", "C", "K", "K", "K", "K", "K", "K", "K", "K", "K", "K"], "cartesian_positions_angstrom": [[4.71, 6.866, -12.467], [4.02, 1.086, -10.172], [6.927, 3.022, -10.333], [0.318, 5.312, -10.091], [4.396, 4.952, -9.802], [0.203, 1.191, -9.83], [-3.328, 7.001, -9.616], [3.33, 7.156, -9.638], [4.586, 4.501, -7.939], [0.018, 1.707, -7.964], [-1.534, 4.426, -7.874], [6.129, 1.791, -7.842], [-0.002, 7.111, -7.826], [1.535, 4.447, -7.787], [3.078, 1.77, -7.748], [3.073, 7.128, -7.794], [-3.076, 7.075, -7.778], [4.628, 0.884, -7.276], [-0.003, 3.553, -7.367], [3.038, 3.538, -7.336], [6.17, 3.551, -7.335], [-1.482, 6.17, -7.302], [1.493, 6.208, -7.28], [7.634, 0.936, -7.283], [1.585, 0.892, -7.25], [4.601, 6.219, -7.181], [1.541, 6.218, -5.329], [4.616, 0.882, -5.31], [3.088, 3.559, -5.35], [4.608, 6.211, -5.307], [7.694, 0.895, -5.347], [6.133, 3.564, -5.361], [-1.538, 6.208, -5.335], [1.526, 0.878, -5.328], [-0.002, 3.523, -5.369], [3.063, 7.11, -4.736], [6.144, 1.784, -4.759], [4.609, 4.428, -4.734], [-3.065, 7.095, -4.734], [-0.003, 1.773, -4.741], [-1.54, 4.428, -4.771], [-0.003, 7.1, -4.749], [3.08, 1.779, -4.758], [1.536, 4.43, -4.77], [3.076, 7.103, -2.836], [6.152, 1.776, -2.836], [4.614, 4.44, -2.836], [-3.076, 7.103, -2.836], [0.0, 1.776, -2.836], [-1.538, 4.44, -2.836], [0.0, 7.103, -2.836], [3.076, 1.776, -2.836], [1.538, 4.44, -2.836], [0.0, 0.0, -2.205], [7.69, 2.664, -2.205], [6.152, 5.327, -2.205], [-1.538, 7.991, -2.205], [1.538, 2.664, -2.205], [0.0, 5.327, -2.205], [1.538, 7.991, -2.205], [4.614, 2.664, -2.205], [3.076, 5.327, -2.205], [0.0, 0.0, -0.312], [7.69, 2.664, -0.312], [6.152, 5.327, -0.312], [-1.538, 7.991, -0.312], [1.538, 2.664, -0.312], [0.0, 5.327, -0.312], [1.538, 7.991, -0.312], [4.614, 2.664, -0.312], [3.076, 5.327, -0.312], [3.076, 7.103, 0.312], [6.152, 1.776, 0.312], [4.614, 4.44, 0.312], [-3.076, 7.103, 0.312], [0.0, 1.776, 0.312], [-1.538, 4.44, 0.312], [0.0, 7.103, 0.312], [3.076, 1.776, 0.312], [1.538, 4.44, 0.312], [3.076, 7.103, 2.199], [6.152, 1.776, 2.199], [4.614, 4.44, 2.199], [-3.076, 7.103, 2.199], [0.0, 1.776, 2.199], [-1.538, 4.44, 2.199], [0.0, 7.103, 2.199], [3.076, 1.776, 2.199], [1.538, 4.44, 2.199], [1.538, 6.215, 2.83], [4.614, 0.888, 2.83], [3.076, 3.552, 2.83], [4.614, 6.215, 2.83], [7.69, 0.888, 2.83], [6.152, 3.552, 2.83], [-1.538, 6.215, 2.83], [1.538, 0.888, 2.83], [0.0, 3.552, 2.83], [1.533, 6.21, 4.731], [4.606, 0.885, 4.725], [3.076, 3.556, 4.738], [4.614, 6.21, 4.723], [7.693, 0.894, 4.718], [6.153, 3.564, 4.733], [-1.532, 6.2, 4.738], [1.541, 0.891, 4.732], [-0.004, 3.554, 4.745], [3.077, 7.103, 5.303], [6.145, 1.787, 5.316], [4.61, 4.441, 5.366], [-3.069, 7.099, 5.316], [0.003, 1.779, 5.352], [-1.538, 4.431, 5.397], [-0.006, 7.1, 5.344], [3.077, 1.781, 5.364], [1.538, 4.436, 5.369], [6.141, 1.797, 7.185], [4.637, 7.961, 7.786], [0.002, 1.77, 7.251], [4.602, 4.441, 7.265], [3.082, 1.781, 7.266], [1.55, 8.023, 7.658], [3.073, 7.114, 7.196], [1.537, 2.669, 7.906], [3.065, 5.358, 7.913], [6.13, 5.346, 7.881], [-3.052, 7.091, 7.182], [-1.562, 7.994, 7.9], [1.535, 4.447, 7.264], [-0.0, 7.104, 7.28], [-1.538, 4.406, 7.337], [4.607, 2.663, 7.926], [0.018, 5.317, 7.945], [7.691, 2.59, 7.95], [4.857, 2.628, 9.77], [7.454, 2.271, 9.773], [6.15, 2.467, 9.837], [0.278, 0.649, 10.804], [2.722, 3.949, 10.959], [0.451, 7.985, 10.812], [-1.95, 4.755, 10.985], [0.498, 5.458, 15.055], [2.67, 1.178, 15.189], [5.306, 4.89, 15.669], [7.624, 0.745, 17.21], [1.748, 4.041, 18.713], [2.984, -0.413, 19.746]]}, "structure_relaxed_in_r2scan": {"lattice_angstrom": [[9.227, 0.0, 0.0], [-4.614, 7.991, 0.0], [0.906, -2.912, 32.058]], "species": ["K", "K", "K", "K", "Si", "Si", "Si", "Si", "C", "C", "C", "C", "C", "C", "C", "C", "C", "Si", "Si", "Si", "Si", "Si", "Si", "Si", "Si", "Si", "C", "C", "C", "C", "C", "C", "C", "C", "C", "Si", "Si", "Si", "Si", "Si", "Si", "Si", "Si", "Si", "C", "C", "C", "C", "C", "C", "C", "C", "C", "Si", "Si", "Si", "Si", "Si", "Si", "Si", "Si", "Si", "C", "C", "C", "C", "C", "C", "C", "C", "C", "Si", "Si", "Si", "Si", "Si", "Si", "Si", "Si", "Si", "C", "C", "C", "C", "C", "C", "C", "C", "C", "Si", "Si", "Si", "Si", "Si", "Si", "Si", "Si", "Si", "C", "C", "C", "C", "C", "C", "C", "C", "C", "Si", "Si", "Si", "Si", "Si", "Si", "Si", "Si", "Si", "C", "Si", "C", "C", "C", "Si", "C", "Si", "Si", "Si", "C", "Si", "C", "C", "C", "Si", "Si", "Si", "C", "C", "C", "K", "K", "K", "K", "K", "K", "K", "K", "K", "K"], "cartesian_positions_angstrom": [[4.947, 7.2, -12.522], [4.258, 0.901, -10.1], [6.96, 3.0, -10.313], [0.035, 5.43, -10.005], [4.523, 4.976, -9.767], [0.209, 1.192, -9.786], [-3.276, 7.004, -9.615], [3.341, 7.142, -9.685], [4.607, 4.5, -7.908], [0.014, 1.714, -7.942], [-1.539, 4.431, -7.835], [6.141, 1.785, -7.825], [-0.004, 7.112, -7.806], [1.541, 4.444, -7.832], [3.081, 1.776, -7.715], [3.086, 7.118, -7.827], [-3.076, 7.087, -7.772], [4.644, 0.879, -7.253], [0.006, 3.542, -7.36], [3.058, 3.566, -7.317], [6.162, 3.551, -7.301], [-1.503, 6.188, -7.256], [1.515, 6.212, -7.284], [7.65, 0.913, -7.264], [1.56, 0.889, -7.222], [4.606, 6.221, -7.164], [1.545, 6.215, -5.34], [4.612, 0.89, -5.304], [3.089, 3.559, -5.352], [4.61, 6.216, -5.301], [7.695, 0.892, -5.345], [6.139, 3.562, -5.352], [-1.538, 6.211, -5.324], [1.531, 0.884, -5.321], [0.004, 3.538, -5.37], [3.07, 7.11, -4.727], [6.156, 1.787, -4.748], [4.612, 4.435, -4.729], [-3.071, 7.1, -4.722], [-0.004, 1.775, -4.736], [-1.539, 4.433, -4.758], [0.002, 7.095, -4.744], [3.072, 1.787, -4.744], [1.542, 4.435, -4.761], [3.076, 7.103, -2.836], [6.152, 1.776, -2.836], [4.614, 4.44, -2.836], [-3.076, 7.103, -2.836], [0.0, 1.776, -2.836], [-1.538, 4.44, -2.836], [0.0, 7.103, -2.836], [3.076, 1.776, -2.836], [1.538, 4.44, -2.836], [0.0, 0.0, -2.205], [7.69, 2.664, -2.205], [6.152, 5.327, -2.205], [-1.538, 7.991, -2.205], [1.538, 2.664, -2.205], [0.0, 5.327, -2.205], [1.538, 7.991, -2.205], [4.614, 2.664, -2.205], [3.076, 5.327, -2.205], [0.0, 0.0, -0.312], [7.69, 2.664, -0.312], [6.152, 5.327, -0.312], [-1.538, 7.991, -0.312], [1.538, 2.664, -0.312], [0.0, 5.327, -0.312], [1.538, 7.991, -0.312], [4.614, 2.664, -0.312], [3.076, 5.327, -0.312], [3.076, 7.103, 0.312], [6.152, 1.776, 0.312], [4.614, 4.44, 0.312], [-3.076, 7.103, 0.312], [0.0, 1.776, 0.312], [-1.538, 4.44, 0.312], [0.0, 7.103, 0.312], [3.076, 1.776, 0.312], [1.538, 4.44, 0.312], [3.076, 7.103, 2.199], [6.152, 1.776, 2.199], [4.614, 4.44, 2.199], [-3.076, 7.103, 2.199], [0.0, 1.776, 2.199], [-1.538, 4.44, 2.199], [0.0, 7.103, 2.199], [3.076, 1.776, 2.199], [1.538, 4.44, 2.199], [1.538, 6.215, 2.83], [4.614, 0.888, 2.83], [3.076, 3.552, 2.83], [4.614, 6.215, 2.83], [7.69, 0.888, 2.83], [6.152, 3.552, 2.83], [-1.538, 6.215, 2.83], [1.538, 0.888, 2.83], [0.0, 3.552, 2.83], [1.536, 6.207, 4.741], [4.61, 0.886, 4.728], [3.072, 3.543, 4.736], [4.617, 6.22, 4.724], [7.686, 0.899, 4.713], [6.158, 3.574, 4.725], [-1.531, 6.207, 4.753], [1.538, 0.89, 4.748], [0.008, 3.552, 4.756], [3.079, 7.112, 5.312], [6.143, 1.799, 5.298], [4.593, 4.442, 5.32], [-3.071, 7.11, 5.349], [-0.006, 1.77, 5.366], [-1.516, 4.431, 5.382], [-0.002, 7.103, 5.367], [3.078, 1.769, 5.382], [1.552, 4.435, 5.397], [6.133, 1.809, 7.183], [4.615, 7.962, 7.974], [-0.02, 1.749, 7.253], [4.594, 4.45, 7.229], [3.09, 1.766, 7.285], [1.539, 8.015, 7.438], [3.078, 7.136, 7.211], [1.523, 2.644, 7.778], [3.08, 5.399, 7.947], [6.155, 5.309, 7.507], [-3.067, 7.08, 7.265], [-1.558, 7.992, 8.081], [1.56, 4.438, 7.315], [0.002, 7.109, 7.326], [-1.509, 4.413, 7.363], [4.606, 2.683, 7.908], [0.059, 5.338, 8.127], [7.692, 2.585, 7.954], [4.859, 2.793, 9.747], [7.427, 2.26, 9.758], [6.139, 2.552, 9.843], [0.333, 0.998, 11.064], [2.539, 4.041, 10.781], [0.665, 7.946, 10.65], [-2.106, 5.051, 10.716], [0.217, 4.755, 14.682], [2.995, 0.688, 15.724], [4.936, 4.768, 14.854], [7.578, 0.82, 16.617], [1.866, 4.428, 18.405], [3.09, 0.457, 20.649]]}}], "notes_on_the_results": {"notes": ["the relaxation of cell 1 stopped before it had settled, so those values aren't a fully relaxed interface's", "in cell 1 the thin contact has sheared, changed its structure or lost its order, as most atoms in its middle have left its crystal's sites, and the interface energy includes what that gained"]}, "run_times": ["structure search with the learned potential PET-MAD, 2 runs (119 to 147 atoms): 461 to 725 s each on 16 vCPUs (AMD EPYC).", "r²SCAN relaxation in our DFT code (147 atoms): 366 s on 16 vCPUs (AMD EPYC).", "r²SCAN single point in our DFT code (147 atoms): 357 s on 16 vCPUs (AMD EPYC)."]}